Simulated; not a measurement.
{"formula": "La4MgIr", "space_group": "F-43m", "property": "Bader charges", "method": {"name": "r²SCAN, with Bader's analysis of the density", "program": "our DFT code", "known_error": "In our tests on over 100 crystals, our DFT code's and VASP's mean charges of an element differed by 0.01 e in the median, and by about 0.3 e at most, in perchlorates, where our DFT code's match a calculation with all the electrons."}, "notes": ["Sites are numbered by element in the order of the structure's list, and are given only where an element's atoms differ by 0.05 e or more.", "A Bader charge is not an oxidation state: in a salt it's usually smaller, and in an alloy it also counts how the atoms share the space.", "Our own script averages the atoms' charges, and gives any maximum of the density on a bond between two like atoms of a non-metal or metalloid to those atoms.", "Electrons between the atoms, as in an electride, count as an atom's unless the density has a maximum there.", "The values leave out spin–orbit coupling."], "structure": {"cell": {"a": 14.417}, "sites": [["La", "16e", 0.0949, 0.0949, 0.0949], ["La", "24f", 0.3098, 0, 0], ["La", "24g", 0.5615, 0.25, 0.25], ["Mg", "16e", 0.3278, 0.3278, 0.3278], ["Ir", "16e", 0.891, 0.891, 0.891]], "relaxed_in": "r²SCAN", "starting_structure": "a calculated one from the Materials Project"}, "values": {"mean_charges_e": {"La": 0.76, "Mg": -0.68, "Ir": -2.2}, "charges_of_unlike_sites_e": {"La1": 1.03, "La2": 0.52, "La3": 0.83}, "mean_basin_volumes_Å3": {"La": 30.4, "Mg": 31.0, "Ir": 32.7}, "electrons_outside_the_atoms_per_formula_unit": 0.16}, "ground_state": {"method": "r²SCAN", "program": "our DFT code", "energy_above_hull_meV_per_atom": 0, "magnetic_order": "none"}, "notes_on_the_results": {"notes": ["The density has maxima away from the nuclei, whose 0.16 electrons per formula unit belong to no atom."]}, "run_times": {"this_property": ["Our DFT code, r²SCAN single point with Bader charges (24 atoms, 5×5×5 k-mesh): 22 s on 16 vCPUs (AMD EPYC)."]}}